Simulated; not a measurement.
{"formula": "Ag2Co2GeO6", "space_group": "C2/m", "property": "refractive index and optical absorption", "method": {"name": "r²SCAN+U by independent particles, moved to HSE06's gap, without excitons, local fields, phonons or spin–orbit coupling", "program": "dft"}, "notes": ["The onsets share the error of HSE06's gap. In our tests on eight compounds of Cr, Fe, Co or Ni without moments, HSE06's gap was always wider than the measured one, by 0.5 to 2.3 eV, about as much as it lay above plain r²SCAN's.", "The remaining notes are on the crystal's structure and ground state.", "r²SCAN+U puts Cu's and Ag's filled d levels too high, so such a compound's gap is typically 0.8 to 1.5 eV too narrow, and can close."], "caution": "Some of these results are doubtful; see the notes after them.", "values": {"refractive_index_at_long_wavelengths": 2.27, "electronic_permittivity": 5.13, "refractive_index_at_589_nm": 2.36, "refractive_index_at_589_nm_by_polarisation": {"perpendicular to the ab plane": 2.3, "along b": 2.38, "along a": 2.41}, "birefringence_at_long_wavelengths": 0.098, "birefringence_at_589_nm": 0.104, "abbe_number": 17, "onset_of_direct_absorption_at_1_per_μm_eV": 3.74, "onset_above_band_gap_eV": 0.75, "onset_of_direct_absorption_at_10_per_μm_eV": 4.08, "direct_absorption_at_589_nm_per_μm": 0, "efficiency_of_an_ideal_solar_cell_0.5_μm_thick_by_direct_absorption_percent": 0.4}, "structure": {"cell": {"a": 4.937, "b": 8.486, "c": 6.372, "beta": 112.97}, "sites": [["Ag", "4g", 0, 0.3276, 0], ["Co", "4h", 0, 0.3331, 0.5], ["Ge", "2c", 0, 0, 0.5], ["O", "4i", 0.4123, 0, 0.6686], ["O", "8j", 0.0814, 0.1674, 0.3322]], "relaxed_in": "r²SCAN+U (U = 2.3 eV on Co)", "starting_structure": "a calculated one from the Alexandria database"}, "ground_state": {"method": "r²SCAN+U", "program": "dft", "energy_above_hull_meV_per_atom": 69, "magnetic_order": "none"}, "notes_on_the_results": {"notes": ["The shift to HSE06's gap, of 1.20 eV, is probably set by d or f levels. It would then be false for the other transitions, and this spectrum far from the real one.", "Every transition is moved up by 1.20 eV, which makes the least direct gap 3.53 eV, as in HSE06. The band gap in HSE06 is 3.00 eV, and without phonons nothing is absorbed between the two.", "The transition across r²SCAN+U's least direct gap, at Γ, is weak: its Kane energy 2|p|²/m is 0.03 eV, as a mean over polarisations. The first transition at that point whose mean Kane energy is 1 eV or more lies 1.22 eV higher.", "The polarisations' onsets lie close together: their spread, from where one reaches 1 per μm to where all do, is 0.08 eV.", "Up to 11 eV, the mean ε₂, smoothed by 0.1 eV, has peaks of 7.5 at 5.4 eV and 5.2 at 7.9 eV.", "Sunlight (AM1.5G) offers 1.9 mA/cm² above the band gap of 3.00 eV, of which a film 500 nm thick on a mirror, with no reflection at its front, absorbs 0.2 by direct transitions. With only the radiative loss of a perfect absorber with that gap, a film's efficiency would be 0.4%. With so indirect a gap a real film also absorbs with a phonon's help, as silicon does, and could be far more efficient.", "If this gap lies between the filled and the empty d levels of Co, HSE06 may overstate it, since in pyrite it sets such levels over 1 eV farther apart than GW does (Zhang and Jiang, 2021, Front. Chem. 9, 747972). The onsets would then be too high, and the index too low."], "on_the_method": {"known_error": "In our test on pyrite, in which so large a shift was set by d levels, this method put the edge of absorption over 1 eV too high."}}, "run_times": {"this_property": ["HSE06 single point with band energies (11 atoms, 100 k-points, bands at 8 k-points): 13 s on 16 vCPUs (AMD EPYC).", "r²SCAN+U single point with independent-particle optics (11 atoms, 288 k-points, 72-point k-mesh for the optics, 101 bands, k·p interpolation between the k-points): 81 s on 4 vCPUs (Intel Xeon).", "r²SCAN+U single point with independent-particle optics (11 atoms, 288 k-points, 1 k-point for the optics, 26 empty bands): 51 s on 4 vCPUs (Intel Xeon).", "Together these used 12 vCPU-minutes."]}}